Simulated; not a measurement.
{"title": "A matched pair for the selective deposition of HfO₂: HfCpCl₃, with aniline as the inhibitor, on W(110) and on Si₃N₄", "precursor": "HfCpCl₃ [trichloro(cyclopentadienyl)hafnium]", "inhibitor": "aniline", "co-reactant": "H₂O [water]", "series": ["Selective deposition: each precursor, after aniline, on two surfaces. The first is bare W(110), and the second is amorphous Si₃N₄ with 4.3 NH₂ and 4.3 NH per nm²", "Selective deposition: HfCpCl₃ [trichloro(cyclopentadienyl)hafnium], after each inhibitor, on two surfaces. The first is bare W(110), and the second is amorphous Si₃N₄ with 4.3 NH₂ and 4.3 NH per nm²"], "method": "Plane-wave PAW DFT, on periodic slabs. Learned potentials quenched any glass and proposed the poses and paths, and r²SCAN+rVV10 refined the lowest, so it gives the structures, bond lengths and charges. The other functionals' energies are single points on those structures, with hybrids only where the slab has a gap. A lower pose or path may exist, and only a few sorts of first reaction were searched. On a layer those were up to three sorts at what is left of the surface, and one attack on the inhibitor.", "known_errors": "Such calculations failed our test of whether they predict a measured selectivity. A kinetic rule, which we fixed beforehand, turned their energies into a call of growth on one surface, on the other, or with no selectivity. It was right for 22 of 50 published cases (44%), where always saying “no selectivity” is right for 25. Of the 25 selective cases it got 6 and had 3 backwards, and it called 9 of the other 25 selective. Where all the functionals agreed it was right for 19 of 38. On 24 further cases it got 11, as does that same guess. This tests the slabs, the energies and that rule together, and says nothing of any one energy's accuracy. The simpler comparisons of rates that are given here weren't tested themselves, and neither they nor the methods' agreement should be read as a forecast of whether or where a film grows. Each surface is one small, ideal patch, which is taken to stay as it is. A rate is that of the most reactive site that was found, however scarce, so a face with few such sites can seem as reactive as one with many. Steps, grain boundaries, dirt, later reactions, the precursor's decomposition in the gas and the growth of nuclei are left out, so a ratio of first steps' rates isn't a film's selectivity. This method's transition states missed our check against measurements: r²SCAN+rVV10 put 18 of 19, mostly of small molecules on silicon and metals, lower against the gas than experiments do, and was off by 0.38 eV on average (76% of their mean size, or 3.7 decades in a rate at 250 °C), and rev-vdW-DF2 by 0.30 eV (59%). A second check judged r²SCAN+rVV10's mean errors by pass marks that we fixed beforehand. Its measurements are mostly of small molecules, and its desorptions mostly of weakly bound ones, near 200 K. The 55 free-energy barriers to desorption from metals were 22% off, mostly too high, which passes, but is no better than guessing one value for all (rev-vdW-DF2 was 30% off, mostly too low, and misses). Without Au and Ag r²SCAN+rVV10's error is 32%, which would miss. The 31 on bare oxides and graphite were 18% off, which passes (rev-vdW-DF2 was 29% off, and misses). The 20 prefactors of desorption were 1.5 decades off, mostly too high, which only just passes, but is no better than guessing one value for all. The 16 free-energy barriers to a first reaction on metals were 26% off, mostly too low, which misses (rev-vdW-DF2 was 26% off, mostly too low, and misses). The 14 free-energy barriers to a layer's decomposition on metals were 51% off, mostly too high, which misses, and is no better than guessing one value for all (rev-vdW-DF2 was 50% off, and misses). The worst was four times too high, in a perfect layer that left its fragments no free site, and 3 more layers gave no value. The 10 chances that a precursor reacts at a collision were 4.2 decades off, too high in 8, which misses, and is no better than guessing one value for all (rev-vdW-DF2 was 4.0 decades off, too high in 8, and misses). About half of those references are our estimates from the dose that saturates a face, whereas the calculation is for its best site. The 12 chances that H₂ or CH₄ reacts at a collision with a metal were 1.6 decades off, too high in 12, which passes (rev-vdW-DF2 was 1.0 decades off, too high in 10, and passes). The 43 full layers' densities were 27% off, which misses. On metals the outcome was right for 42 of 43 molecules that react on heating, and 18 of 27 that leave whole, which misses. Another 5 of its slowest cases hadn't ended. No rate was checked for a precursor of Mo, Ru or Hf, on a native oxide, or for any precursor on a layer. The Si₃N₄ slab isn't in its lowest form. The values here count from the slab as it was prepared, unless they say otherwise.", "definitions": "Energies are electronic ones, in eV, with no zero-point term. A binding energy, a top and a reaction energy count from the surface and the molecule apart, and are negative where they lie lower. A reaction's top is its highest saddle, or what stands in for one, and its products may lie higher still. Its barrier is that top above the whole molecule's bound state, as it's given. No barrier was searched between that state and the gas or a path's start, so the desorption barrier is taken as the binding's size. A reaction's values are those of the site where its path was followed, and its product may lie lower at another. A table of the fastest reaction's rates takes each method's own fastest at each temperature. But on a layer each reaction's way in from the gas was followed too, and gives the top where it's the harder step. A layer's loss counts from the intact layer, with any co-reactant apart. It's that of one of the better-held molecules, so a weaker one may go sooner, and the last ones later. A method that has no value for it is given r²SCAN+rVV10's in the fates. Those and the uptakes are a freshly dosed layer's, before any co-reactant. A star marks what is bound to the surface, and ·H a molecule or ligand that has taken up a hydrogen.", "rates": {"about": "Rates are by transition-state theory, from each named method's energies on r²SCAN+rVV10's structures, with a value for each temperature. The spread is the range of the methods' logarithms. rev-vdW-DF2 and optB88-vdW are close kin, so their agreement shows little. Gases are ideal, with their translation, rigid rotation, symmetry number and spin. Calculated vibrations are r²SCAN+rVV10's harmonic ones, of the whole molecule and of the surface's light atoms that it engages. A small imaginary one counts as real, and any under 50 cm⁻¹ is raised to that. Estimated vibrations come from a rule of ours, which turns a gas's rigid motions into soft vibrations and is fitted to calculated ones, so their prefactors are only typical ones. On 919 calculated states, most of them outside that fit, it misses the free energy's thermal part by 12% on average (about 13-fold in a rate at 280 °C), and by far more with bulky ligands, so it's shifted to match a like calculated state where there is one. For a bulky precursor that is bonded or reacting on an insulator's layer, that shift instead comes from fits of ours to how tightly its structure is held, made on about 4,000 calculated states. With each face left out in turn, they miss those states' thermal part by 5% on average (about threefold in a rate at 250 °C). They're less sure in the most crowded states, and at a top that is no saddle. On a conductor's layer the same fits are used, and are less sure, since they were made on insulators. They're corrected there by half of their mean miss on the clean face, for that precursor or else for others. Every site is taken to cover 0.2 nm², to match the calculated one, to ignore its neighbours and to trap each molecule that strikes it while it's empty. Desorption follows from that by detailed balance. “At once” marks a constant over kT/h, about 10¹³ s⁻¹, where this theory fails and no spread is given. A reaction's rate is how fast an unreacted site is converted for good, if that were its only reaction. A product can fall back until its by-product leaves, or until a further step uses it up, which is assumed to take a second. Only the time that a site spends unreacted is counted, so a rate can exceed that step's. A reaction with no barrier, whose product lies below the bound molecule, is taken straight from the gas, with no wait as that molecule, so its rate is an upper limit. A layer's group that leaves as a molecule counts as lost only once it's in the gas. An H atom that splits off an arriving molecule on a metal is assumed not to return. The rate includes the wait for a molecule, so it can't exceed the collisions, and methods that all reach that limit may still differ on the barrier. Tunnelling, other conformers and a weakly bound molecule's free gliding are left out, so the spread isn't the whole error. These are single steps on an ideal face, and not rates of growth.", "celsius": [150, 250, 350], "pressures_Pa": {"precursor": 10, "inhibitor": 100, "co-reactant": 100}}, "surfaces": {"W(110)": {"is": "bare W(110)", "work_function_eV": {"r²SCAN+rVV10": 4.99}}, "Si₃N₄": {"is": "amorphous Si₃N₄ with 4.3 NH₂ and 4.3 NH per nm²", "note": "This is one patch of 1.2 nm² of one glass, whose sites differ from each other and from other patches'. Its top has tetrahedra that share an edge, which may be unusually reactive.", "slab's_band_edges_from_the_vacuum_eV": {"r²SCAN+rVV10": {"highest_filled": -4.53, "lowest_empty": -0.76}, "HSE06-D3(BJ)": {"highest_filled": -5.15, "lowest_empty": -0.75}}}}, "precursor_on_the_clean_surfaces": {"W(110)": {"cell": "1.13 nm², 64 atoms before the gas, 3×3 k-points and 510 eV", "doubts": ["Some of these results are doubtful; see the notes after them."], "whole_molecule": {"held_by": "4 bonds between its Hf and the face's W and 5 bonds between its Cl and the face's W", "shortest_distances_Å": {"its Hf to the face's W": 2.88, "its Cl to the face's W": 2.55}, "its_most_stretched_bond": "Hf–Cl, by 20%", "bader_charge_of_the_bound_molecule_e": -0.69, "binding_energy_eV": {"r²SCAN+rVV10": -3.29, "rev-vdW-DF2": -2.86, "optB88-vdW": -2.74, "spread": "0.55 eV (17%)"}, "vibrations": "calculated", "desorption": {"log10_prefactor_per_second_at_250_C": 18.3, "log10_rate_constant_per_second": {"r²SCAN+rVV10": [-19.9, -12.6, -7.7], "rev-vdW-DF2": [-14.8, -8.5, -4.2], "optB88-vdW": [-13.3, -7.2, -3.1], "spread": [6.6, 5.4, 4.6]}}}, "fastest_reaction_by_r²SCAN+rVV10_at_250_C": {"equation": "HfCpCl₃ → Hf(C₅H₅)Cl₂* + Cl*", "doubts": ["Some of these results are doubtful; see the notes after them."], "sort": "scission of its Hf–Cl bond", "bader_charge_of_the_gas's_atoms_at_its_end_e": -0.71, "reaction_energy_eV": {"r²SCAN+rVV10": -3.4, "rev-vdW-DF2": -2.95, "optB88-vdW": -2.82, "spread": "0.58 eV (17%)"}, "vibrations": "calculated", "notes_on_the_results": {"doubts": ["No barrier was found on the path to its product, so its rate is an upper limit."]}}, "log10_rate_of_the_fastest_reaction_per_site_per_second": {"r²SCAN+rVV10": [4.1, 4.1, 4.1], "rev-vdW-DF2": [4.1, 4.1, 4.1], "optB88-vdW": [4.1, 4.1, 4.1], "spread": [0.0, 0.0, 0.0]}, "other_reactions": [{"equation": "HfCpCl₃ → C₅H₄Cl₃Hf* + H*, by C–H scission", "doubts": ["Some of these results are doubtful; see the notes after them."], "r²SCAN+rVV10": {"reaction_energy_eV": -4.07}, "notes_on_the_results": {"doubts": ["Another proposed path, which might be lower, came to nothing in DFT."]}}], "notes_on_the_results": {"doubts": ["The bound molecule has a bond far longer than in the gas (Hf–Cl, by 20%), so it's only loosely called whole."]}}, "Si₃N₄": {"cell": "1.16 nm², 105 atoms before the gas, 1×1 k-points and 510 eV", "whole_molecule": {"held_by": "2 bonds between its Hf and the face's N and 4 hydrogen bonds between its Cl and the face's H", "shortest_distances_Å": {"its Hf to the face's N": 2.36, "its Cl to the face's H": 2.18}, "its_most_stretched_bond": "Hf–Cl, by 10%", "bader_charge_of_the_bound_molecule_e": -0.14, "binding_energy_eV": {"r²SCAN+rVV10": -1.48, "rev-vdW-DF2": -1.28, "optB88-vdW": -1.49, "HSE06-D3(BJ)": -1.71, "ωB97M-V": -1.64, "spread": "0.43 eV (29%)"}, "vibrations": "calculated", "desorption": {"log10_prefactor_per_second_at_250_C": 19.7, "log10_rate_constant_per_second": {"r²SCAN+rVV10": [3.7, 6.7, 8.8], "rev-vdW-DF2": [6.0, 8.6, 10.4], "optB88-vdW": [3.6, 6.7, 8.8], "HSE06-D3(BJ)": [1.0, 4.6, 7.0], "ωB97M-V": [1.7, 5.2, 7.5], "spread": [5.0, 4.0, 3.4]}}}, "fastest_reaction_by_r²SCAN+rVV10_at_250_C": {"equation": "N–H* + HfCpCl₃ → N–Hf(C₅H₅)Cl₂* + HCl", "sort": "exchange of its Cl with the face's N–H", "lengths_at_its_top_Å": {"N–H, parting": 1.41, "Hf–Cl, parting": 4.54, "Hf–N, forming": 2.16}, "barrier_eV": {"r²SCAN+rVV10": 0.83, "rev-vdW-DF2": 0.78, "optB88-vdW": 0.83, "HSE06-D3(BJ)": 0.83, "ωB97M-V": 0.93, "spread": "0.15 eV (18%)"}, "top_eV": {"r²SCAN+rVV10": -0.65, "rev-vdW-DF2": -0.5, "optB88-vdW": -0.66, "HSE06-D3(BJ)": -0.87, "ωB97M-V": -0.72, "spread": "0.37 eV (57%)"}, "reaction_energy_with_the_by_product_in_the_gas_eV": {"r²SCAN+rVV10": -0.22, "rev-vdW-DF2": -0.13, "optB88-vdW": -0.29, "HSE06-D3(BJ)": -0.48, "ωB97M-V": -0.42, "spread": "0.35 eV (159%)"}, "desorption_barrier_of_the_by_product_eV": {"r²SCAN+rVV10": 0.69, "rev-vdW-DF2": 0.6, "optB88-vdW": 0.63, "HSE06-D3(BJ)": 0.7, "ωB97M-V": 0.63, "spread": "0.10 eV (14%)"}, "vibrations": "calculated", "log10_prefactor_per_second_at_250_C": 12.1, "notes_on_the_results": {"doubts": ["At its path's end the HCl has given its proton to another atom, so its desorption energy includes its forming again."]}}, "log10_rate_of_the_fastest_reaction_per_site_per_second": {"r²SCAN+rVV10": [2.8, 2.4, 1.5], "rev-vdW-DF2": [2.1, 1.1, 0.3], "optB88-vdW": [3.2, 2.6, 1.6], "HSE06-D3(BJ)": [3.1, 4.0, 3.3], "ωB97M-V": [2.4, 3.1, 2.1], "spread": [1.1, 2.9, 3.0]}, "other_reactions": [{"equation": "N–H* + HfCpCl₃ → N–HfCl₃* + CpH", "r²SCAN+rVV10": {"reaction_energy_with_the_by_product_in_the_gas_eV": -0.25, "the_same_with_the_product_settled_to_a_lower_form_which_the_rates_do_not_use_eV": -0.7}}]}}, "inhibitor_on_the_clean_surfaces": {"W(110)": {"cell": "1.13 nm², 64 atoms before the gas, 3×3 k-points and 510 eV", "whole_molecule": {"held_by": "10 bonds between its C and the face's W and 1 bond between its N and the face's W", "shortest_distances_Å": {"its C to the face's W": 2.19, "its N to the face's W": 2.28}, "its_most_stretched_bond": "C–C, by 6%", "bader_charge_of_the_bound_molecule_e": -1.12, "binding_energy_eV": {"r²SCAN+rVV10": -3.68, "rev-vdW-DF2": -3.2, "optB88-vdW": -2.91, "spread": "0.77 eV (21%)"}, "vibrations": "calculated", "desorption": {"log10_prefactor_per_second_at_250_C": 19.5, "log10_rate_constant_per_second": {"r²SCAN+rVV10": [-24.6, -16.1, -10.4], "rev-vdW-DF2": [-18.8, -11.5, -6.5], "optB88-vdW": [-15.3, -8.7, -4.2], "spread": [9.3, 7.4, 6.2]}}}, "fastest_reaction_by_r²SCAN+rVV10_at_250_C": {"equation": "aniline → NHPh* + H*, by N–H scission", "doubts": ["Some of these results are doubtful; see the notes after them."], "sort": "scission of its N–H bond", "lengths_at_its_top_Å": {"N–H, parting": 1.38}, "bader_charge_of_the_gas's_atoms_at_its_end_e": -1.82, "barrier_eV": {"r²SCAN+rVV10": 0.92, "rev-vdW-DF2": 0.89, "optB88-vdW": 0.91, "spread": "0.03 eV (3%)"}, "top_eV": {"r²SCAN+rVV10": -2.77, "rev-vdW-DF2": -2.31, "optB88-vdW": -2.0, "spread": "0.77 eV (28%)"}, "vibrations": "calculated", "log10_prefactor_per_second_at_250_C": 13.5, "notes_on_the_results": {"doubts": ["By r²SCAN+rVV10 at 250 °C its H could return within a second, so its rate holds only if that H is carried off.", "Its reaction energy is that of a lower form of the product, to which no way was calculated."]}}, "log10_rate_of_the_fastest_reaction_per_site_per_second": {"r²SCAN+rVV10": [4.4, 5.3, 5.3], "rev-vdW-DF2": [4.8, 5.3, 5.3], "optB88-vdW": [4.5, 5.3, 5.3], "spread": [0.4, 0.0, 0.0]}, "other_reactions": [{"equation": "aniline → C₆H₆N* + H*, by C–H scission"}]}, "Si₃N₄": {"cell": "1.16 nm², 105 atoms before the gas, 1×1 k-points and 510 eV", "whole_molecule": {"held_by": "1 hydrogen bond between its H and the face's N", "shortest_distances_Å": {"its H to the face's N": 2.11}, "bader_charge_of_the_bound_molecule_e": -0.02, "binding_energy_eV": {"r²SCAN+rVV10": -0.89, "rev-vdW-DF2": -0.82, "optB88-vdW": -0.97, "HSE06-D3(BJ)": -0.98, "ωB97M-V": -0.91, "spread": "0.16 eV (18%)"}, "vibrations": "calculated", "desorption": {"log10_prefactor_per_second_at_250_C": 17.1, "log10_rate_constant_per_second": {"r²SCAN+rVV10": [7.8, 9.6, 10.8], "rev-vdW-DF2": [8.7, 10.3, 11.4], "optB88-vdW": [6.8, 8.8, 10.1], "HSE06-D3(BJ)": [6.8, 8.8, 10.1], "ωB97M-V": [7.6, 9.4, 10.7], "spread": [1.9, 1.5, 1.3]}}}, "fastest_reaction_by_r²SCAN+rVV10_at_250_C": {"equation": "aniline → NHPh* + H*, by N–H scission, opening one of the face's Si–N bonds", "sort": "scission of its N–H bond", "lengths_at_its_top_Å": {"N–H, parting": 1.36, "N–Si, parting": 1.89, "H–N, forming": 1.26, "N–Si, forming": 2.05}, "bader_charge_of_the_gas's_atoms_at_its_end_e": -0.46, "barrier_eV": {"r²SCAN+rVV10": 1.58, "rev-vdW-DF2": 1.53, "optB88-vdW": 1.59, "HSE06-D3(BJ)": 1.59, "ωB97M-V": 1.71, "spread": "0.18 eV (11%)"}, "top_eV": {"r²SCAN+rVV10": 0.69, "rev-vdW-DF2": 0.71, "optB88-vdW": 0.62, "HSE06-D3(BJ)": 0.61, "ωB97M-V": 0.8, "spread": "0.19 eV (28%)"}, "vibrations": "calculated", "log10_prefactor_per_second_at_250_C": 11.9}, "log10_rate_of_the_fastest_reaction_per_site_per_second": {"r²SCAN+rVV10": [-8.0, -6.9, -7.6], "rev-vdW-DF2": [-8.3, -7.6, -8.0], "optB88-vdW": [-7.1, -6.1, -6.9], "HSE06-D3(BJ)": [-7.1, -6.0, -6.8], "ωB97M-V": [-9.3, -7.6, -7.5], "spread": [2.2, 1.6, 1.2]}, "other_reactions": [{"equation": "NH₂* + aniline → NHPh* + NH₃", "r²SCAN+rVV10": {"reaction_energy_with_the_by_product_in_the_gas_eV": -0.27}}]}}, "inhibitor_layers": {"W(110)": {"form": "a layer of C₆H₆N from aniline, held by N–W and C–W bonds (aniline → C₆H₆N* + ½ H₂)", "molecules_in_the_cell": 4, "molecules_per_nm2": 2.7, "height_Å": 3.5, "bonds_to_the_face": {"N–W": {"for_each_molecule": 2.0, "mean_Å": 2.21}, "C–W": {"for_each_molecule": 6.0, "mean_Å": 2.4}}, "share_of_the_face_hidden_from_above": 0.9, "widest_opening_from_above_Å": 1.9, "widest_opening_with_one_missing_Å": 4.2, "energy_of_adding_the_first_eV": {"r²SCAN+rVV10": -3.16, "rev-vdW-DF2": -2.84, "optB88-vdW": -2.62, "spread": "0.54 eV (17%)"}, "loss_by_H₂O": {"equation": "C₆H₆N* + H₂O → aniline + OH*", "doubts": ["Some of these results are doubtful; see the notes after them."], "note": "In r²SCAN+rVV10 its top is crossed far faster than this, and the rate is set by the escape of what leaves.", "vibrations": "calculated", "notes_on_the_results": {"doubts": ["The layer is crowded, in that its weakest molecule gains 1.6 eV less than a lone one in r²SCAN+rVV10. Any one molecule's loss can relieve that, so a fast loss may only thin the layer."]}}}, "Si₃N₄": {"no_layer": "No layer was built, since by r²SCAN+rVV10 the whole molecule leaves within a second even at 100 °C, and no reaction that was found would leave a lasting product within an hour at 1 kPa and up to 400 °C."}}, "precursor_on_a_full_layer": {"W(110)": {"cell": "1.48 nm², with 136 atoms in the slab and its layer, 2×2 k-points and a cutoff of 510 eV", "whole_molecule": {"held_by": "no bond or hydrogen bond, going by distances", "shortest_distances_Å": {"its H to an inhibitor's C": 2.4}, "height_of_its_Hf_above_the_undisturbed_layer's_highest_heavy_atom_Å": 1.3, "bader_charge_of_the_bound_molecule_e": -0.01, "binding_energy_eV": {"r²SCAN+rVV10": -0.77, "rev-vdW-DF2": -0.66, "optB88-vdW": -0.86, "spread": "0.20 eV (26%)"}, "vibrations": "estimated", "desorption": {"log10_prefactor_per_second_at_250_C": 17.8, "log10_rate_constant_per_second": {"r²SCAN+rVV10": [9.9, 11.4, 12.4], "rev-vdW-DF2": [11.2, 12.5, "at once"], "optB88-vdW": [8.8, 10.6, 11.7], "spread": [2.4, 1.9, null]}}}, "fastest_reaction_by_r²SCAN+rVV10_at_250_C": {"equation": "[C₆H₆N]* + HfCpCl₃ → Cl* + [C₆H₆N]Hf(C₅H₅)Cl₂*, where the inhibitor's group is in square brackets", "doubts": ["Some of these results are doubtful; see the notes after them."], "sort": "an attack at the N that anchors the inhibitor, with a ligand going to the face's W", "lengths_at_its_top_Å": {"Hf–Cl, parting": 2.88, "Hf–N, forming": 3.03}, "barrier_eV": {"r²SCAN+rVV10": 0.19, "rev-vdW-DF2": 0.36, "optB88-vdW": 0.45, "spread": "0.26 eV (137%)"}, "top_eV": {"r²SCAN+rVV10": -0.58, "rev-vdW-DF2": -0.3, "optB88-vdW": -0.41, "spread": "0.28 eV (48%)"}, "reaction_energy_eV": {"r²SCAN+rVV10": -0.95, "rev-vdW-DF2": -0.71, "optB88-vdW": -0.89, "spread": "0.24 eV (25%)"}, "vibrations": "estimated", "log10_prefactor_per_second_at_250_C": 11.6, "notes_on_the_results": {"doubts": ["By r²SCAN+rVV10 at 250 °C its product mostly falls back, so its rate rests on the assumed further step, and would be higher if that is quicker.", "Its saddle wasn't followed down to the reactants and the products."]}}, "log10_rate_of_the_fastest_reaction_per_site_per_second": {"r²SCAN+rVV10": [-4.2, -6.2, -6.8], "rev-vdW-DF2": [-7.1, -8.6, -7.9], "optB88-vdW": [-4.9, -6.8, -6.7], "spread": [2.9, 2.4, 1.2]}, "other_reactions": [{"equation": "HfCpCl₃ → C₅H₄Cl₃Hf* + H*, by C–H scission", "r²SCAN+rVV10": {"top_eV": 0.64, "reaction_energy_eV": -0.19}}]}}, "precursor_on_a_layer_with_one_molecule_missing": {"W(110)": {"cell": "1.48 nm², with 123 atoms in the slab and its layer, 2×2 k-points and a cutoff of 510 eV", "whole_molecule": {"held_by": "bonding of its Hf to the face's W, bonding of its Cl to the face's W and hydrogen bonding of its Cl to an inhibitor's H", "shortest_distances_Å": {"its Cl to the face's W": 2.57, "its Hf to the face's W": 2.98}, "height_of_its_Hf_above_the_undisturbed_layer's_highest_heavy_atom_Å": 0.4, "bader_charge_of_the_bound_molecule_e": -0.59, "binding_energy_eV": {"r²SCAN+rVV10": -1.86, "rev-vdW-DF2": -1.53, "optB88-vdW": -1.52, "spread": "0.34 eV (18%)"}, "vibrations": "estimated", "desorption": {"log10_prefactor_per_second_at_250_C": 19.1, "log10_rate_constant_per_second": {"r²SCAN+rVV10": [-1.8, 2.2, 4.9], "rev-vdW-DF2": [2.1, 5.4, 7.6], "optB88-vdW": [2.2, 5.4, 7.6], "spread": [4.0, 3.2, 2.7]}}}, "reactions": "No further reaction was searched, since in the learned potential the precursor reacts freely with the face itself. The products of scission of its Hf–Cl bond didn't keep their bonds as DFT relaxed them."}}, "comparison": {"about": "These are calculated steps on ideal slabs, and no forecast of whether or where a film grows, even where the methods agree. A rule that we built on such steps called 22 of 50 published cases of selective deposition rightly (44%), where always saying “no selectivity” gets 25. What follows comes from the same states as the rates above. The precursor's uptake is how often an empty site gains it for at least a second. Where the bound molecule stays that long, every collision is assumed to count, less any that a calculated saddle before that state turns back. Otherwise it's the collisions times the chance of its likeliest reaction that leaves its central atom there. It has a range where a product can fall back or carry that atom off, or where the whole molecule, if it ignored its neighbours, would fill most sites but leaves within a second, as the further step that uses that state up takes a second or no time. Where r²SCAN+rVV10 has a by-product leave within that second, its calculated exit is the further step, and gives no range. By our own criterion the inhibitor stays where a lone molecule takes the layer's form within 100 s at 100 Pa, and then can't return to the gas within a second. A form that loses an H to a metal, or an acidic one to a bare metallic nitride's N or a metal's adsorbed O (whose hop to the metal is assumed), stays instead unless it's over 0.2 eV uphill in free energy, with that H adsorbed or gone as H₂ at 0.1 Pa, and always where we lack the H's energy. The layer is then taken to be complete, unless heat removes one of its molecules, or takes one over the top of a scission on a metal (other than a β hydrogen's), within a second, which may only thin it, and the precursor then has no rate. Nor has it where a form that wouldn't last crosses such a top, or loses one of two fragments other than H, sooner than it returns to the gas. Otherwise, where no form stays the surface is taken to be clean, though a few molecules may still break there, and where only another form does, whose layer wasn't calculated, the precursor has no rate. A layer is full by our own cut-off on what a further molecule gains, and a missing molecule's site is as it was before the inhibitor came. Further bonds, cross-links and reactions of a molecule's leftover ligands are left out, and only a few sorts of loss were searched. A form that has given off a by-product is assumed not to return, though on a hydroxylated oxide it might, by taking a neighbouring OH's proton.", "the_inhibitor's_fate": {"W(110)": {"note": "These leave out its decomposition, which has no calculated rate.", "r²SCAN+rVV10": ["stays unless it decomposes", "stays unless it decomposes", "stays unless it decomposes"], "rev-vdW-DF2": ["stays unless it decomposes", "stays unless it decomposes", "stays unless it decomposes"], "optB88-vdW": ["stays unless it decomposes", "stays unless it decomposes", "stays unless it decomposes"]}, "Si₃N₄": {"r²SCAN+rVV10": ["reacts too slowly to stay", "reacts too slowly to stay", "reacts too slowly to stay"], "rev-vdW-DF2": ["reacts too slowly to stay", "reacts too slowly to stay", "reacts too slowly to stay"], "optB88-vdW": ["reacts too slowly to stay", "reacts too slowly to stay", "reacts too slowly to stay"], "HSE06-D3(BJ)": ["reacts too slowly to stay", "reacts too slowly to stay", "reacts too slowly to stay"], "ωB97M-V": ["reacts too slowly to stay", "reacts too slowly to stay", "reacts too slowly to stay"]}}, "log10_of_the_precursor's_uptake_on_W(110)_over_that_on_Si₃N₄": {"without the inhibitor": {"r²SCAN+rVV10": [0.8, 1.7, 2.5], "rev-vdW-DF2": [2.1, 3.0, 3.7], "optB88-vdW": [0.4, 1.5, 2.4], "spread": [1.7, 1.5, 1.3]}}, "at_250_C": {"the inhibitor": "By r²SCAN+rVV10, on W(110) the inhibitor stays unless it decomposes, and on Si₃N₄ it reacts too slowly to stay. On W(110) no rate is given for the layer's loss by heat.", "without the inhibitor": "By r²SCAN+rVV10, on W(110) the precursor binds by 3.3 eV and stays, and is assumed to be taken up at every collision, which is an upper limit, as any barrier on its way in is left out. On W(110) its bound state already has a bond far longer than in the gas, and so is partly reacted. On Si₃N₄ the precursor is taken up by reacting (N–H* + HfCpCl₃ → N–Hf(C₅H₅)Cl₂* + HCl), at about 10^2 s⁻¹. Its calculated uptake is at least tenfold faster on W(110) by all 3 methods. It's over 1 s⁻¹ on both by all 3 methods."}}, "run_times": {"about": "Measured hours of all the calculations that this pair draws on, most of which other records share. A card is a GPU.", "programs": ["dft", "dft", "PET-MAD-S 1.6.0", "simple-dftd3 1.7"], "r²SCAN+rVV10": {"core_hours": 899.13}, "rev-vdW-DF2": {"core_hours": 137.84}, "optB88-vdW": {"core_hours": 139.44}, "HSE06-D3(BJ)": {"core_hours": 7.35, "card_hours": 0.05}, "ωB97M-V": {"core_hours": 43.88, "card_hours": 0.09}, "searches, and other runs": {"core_hours": 454.56, "card_hours": 0.24}}}